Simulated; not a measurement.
{"formula": "Ca2(O2)Cl3", "space_group": "C2/m", "property": "Bader charges", "method": {"name": "r²SCAN, with Bader's analysis of the density", "program": "our DFT code", "known_error": "In our tests on over 100 crystals, our DFT code's and VASP's mean charges of an element differed by 0.01 e in the median, and by about 0.3 e at most, in perchlorates, where our DFT code's match a calculation with all the electrons."}, "notes": ["A Bader charge is not an oxidation state: in a salt it's usually smaller, and in an alloy it also counts how the atoms share the space.", "Our own script averages the atoms' charges, and gives any maximum of the density on a bond between two like atoms of a non-metal or metalloid to those atoms.", "The remaining notes are on the crystal's structure and ground state.", "Where the moments lie on non-metals, the gap in r²SCAN can be far narrower than a hybrid functional's.", "r²SCAN can choose the wrong magnetic order, or give one to a crystal that really has none."], "values": {"mean_charges_e": {"Ca": 1.61, "O": -0.4, "Cl": -0.81}, "mean_basin_volumes_Å3": {"Ca": 13.0, "O": 15.0, "Cl": 32.5}}, "structure": {"cell": {"a": 12.357, "b": 4.091, "c": 6.174, "beta": 98.79}, "sites": [["Ca", "4i", 0.3793, 0, 0.6913], ["O", "4g", 0, 0.3364, 0], ["Cl", "2c", 0, 0, 0.5], ["Cl", "4i", 0.2613, 0, 0.2611]], "relaxed_in": "r²SCAN", "starting_structure": "a calculated one from the Alexandria database"}, "ground_state": {"method": "r²SCAN", "program": "our DFT code", "energy_above_hull_meV_per_atom": 71, "magnetic_order": "antiferromagnetic"}, "run_times": {"this_property": ["Our DFT code, r²SCAN single point with Bader charges (14 atoms, 144 k-points, spin-polarised): 25 s on 16 vCPUs (Intel Xeon)."]}}